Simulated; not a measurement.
{"formula": "LiBiPd2O4", "space_group": "P4/nmm", "property": "phonon spectrum", "method": {"name": "harmonic phonons by finite displacements in r²SCAN", "program": "The DFT code for the forces and phonopy 4.13 for the interpolation, with our own scripts for the force constants and sums", "known_error": "In our tests of r²SCAN on insulators without moments, the highest optical frequency at Γ, without any longitudinal shift, was typically 1.3% from the measured one (91 crystals) and the entropy at 298 K 1.2% (62), with nine in ten within about 6 and 4%, but one soft polar mode was 30% too low."}, "notes": ["The force constants are from frozen waves at 6 distinct wavevectors, on a superlattice that is at least 8 Å across.", "The LO–TO splitting is from Born charges and ε∞ found by perturbation theory with r²SCAN.", "The optical frequencies at Γ are without the shift of the longitudinal modes.", "On a superlattice under 10 Å across the displacements may be off by 5% or more, since it has few of the long waves on which they rest.", "The sums over the modes are given whether or not the crystal survives to each temperature, and leave out anharmonicity and thermal expansion.", "An instability between the calculated wavevectors could be missed, as could a weak one to a uniform strain.", "The Debye temperature is that of a Debye spectrum with the same mean frequency, and can lie far from the usual one, which rests on the sound waves.", "The dispersion's lines are in the reciprocal axes of the conventional cell, and run from Γ up to the wave that doubles the primitive cell. A point with * is interpolated, which is least sure for the lowest branches, and can make a real mode imaginary. At ζ = 0 the longitudinal modes have their shift for that direction. On a superlattice under 10 Å across, a low mode with * can be off by half or more, as one was in our test of HfVGe.", "The vibrations are calculated without spin–orbit coupling, which can shift them with such heavy atoms."], "caution": "The crystal's structure or ground state is in some doubt; see the notes after the results.", "structure": {"origin_choice": 2, "cell": {"a": 6.906, "c": 4.364}, "sites": [["Li", "2a", 0.75, 0.25, 0], ["Bi", "2c", 0.25, 0.25, -0.0103], ["Pd", "4e", 0, 0, 0.5], ["O", "8i", 0.25, 0.5239, 0.2622]], "relaxed_in": "r²SCAN", "starting_structure": "a measured one from the Crystallography Open Database"}, "values": {"has_imaginary_modes": false, "highest_frequency_cm-1": 610, "optical_frequencies_at_gamma_cm-1": [96, 96, 98, 98, 110, 118, 122, 126, 156, 156, 194, 206, 225, 225, 230, 277, 341, 341, 374, 393, 396, 396, 424, 424, 452, 455, 469, 469, 478, 494, 494, 508, 510, 518, 518, 521, 523, 534, 550, 554, 554, 558, 558, 568, 585], "highest_longitudinal_frequency_at_gamma_cm-1": 600, "frequencies_at_zone_boundary_cm-1": {"M": [51, 51, 85, 85, 102, 102, 111, 111, 121, 121, 137, 137, 154, 154, 185, 185, 214, 214, 340, 340, 343, 343, 381, 381, 424, 424, 431, 431, 447, 447, 483, 483, 490, 490, 493, 493, 496, 496, 530, 530, 545, 545, 557, 557, 583, 583, 610, 610], "Z": [51, 51, 67, 90, 90, 99, 102, 102, 126, 135, 148, 148, 151, 160, 204, 227, 227, 244, 322, 322, 328, 365, 389, 389, 393, 419, 419, 428, 451, 466, 466, 499, 499, 505, 511, 513, 518, 518, 533, 540, 542, 557, 557, 557, 557, 558, 563, 572], "X": [52, 52, 58, 58, 104, 104, 106, 106, 126, 126, 149, 149, 153, 153, 198, 198, 225, 225, 315, 315, 374, 374, 378, 378, 412, 412, 431, 431, 464, 464, 476, 476, 490, 490, 501, 501, 512, 512, 533, 533, 537, 537, 560, 560, 582, 582, 586, 586], "R": [61, 61, 71, 71, 105, 105, 111, 111, 126, 126, 145, 145, 155, 155, 197, 197, 231, 231, 324, 324, 360, 360, 366, 366, 421, 421, 431, 431, 454, 454, 470, 470, 498, 498, 505, 505, 516, 516, 526, 526, 546, 546, 558, 558, 576, 576, 577, 577], "A": [62, 62, 88, 88, 98, 98, 122, 122, 128, 128, 132, 132, 140, 140, 199, 199, 219, 219, 323, 323, 355, 355, 383, 383, 428, 428, 430, 430, 453, 453, 456, 456, 491, 491, 497, 497, 499, 499, 530, 530, 558, 558, 559, 559, 582, 582, 582, 582]}, "dispersion_cm-1": {"(ζ, 0, 0)": {"ζ = 0": [0, 0, 0, 96, 96, 98, 110, 112, 118, 122, 126, 156, 159, 194, 206, 225, 225, 230, 277, 341, 341, 374, 393, 396, 396, 424, 424, 452, 455, 469, 478, 480, 494, 494, 508, 510, 518, 521, 522, 523, 534, 550, 554, 558, 558, 568, 585, 600], "ζ = 1/4*": [26, 30, 46, 84, 99, 101, 105, 110, 120, 127, 129, 152, 156, 181, 202, 213, 225, 227, 290, 334, 353, 376, 382, 389, 406, 418, 423, 455, 457, 460, 476, 483, 488, 494, 504, 510, 512, 517, 527, 530, 534, 542, 556, 562, 566, 576, 586, 595], "ζ = 1/2": [52, 52, 58, 58, 104, 104, 106, 106, 126, 126, 149, 149, 153, 153, 198, 198, 225, 225, 315, 315, 374, 374, 378, 378, 412, 412, 431, 431, 464, 464, 476, 476, 490, 490, 501, 501, 512, 512, 533, 533, 537, 537, 560, 560, 582, 582, 586, 586]}, "(ζ, ζ, 0)": {"ζ = 0": [0, 0, 0, 96, 96, 98, 110, 112, 118, 122, 126, 156, 159, 194, 206, 225, 225, 230, 277, 341, 341, 374, 393, 396, 396, 424, 424, 452, 455, 469, 478, 480, 494, 494, 508, 510, 518, 521, 522, 523, 534, 550, 554, 558, 558, 568, 585, 600], "ζ = 1/4*": [31, 33, 69, 88, 93, 97, 105, 115, 123, 127, 129, 141, 160, 174, 198, 207, 220, 222, 302, 341, 347, 370, 377, 388, 413, 415, 426, 451, 456, 458, 473, 481, 488, 489, 502, 505, 510, 511, 527, 533, 536, 544, 552, 555, 576, 584, 586, 603], "ζ = 1/2": [51, 51, 85, 85, 102, 102, 111, 111, 121, 121, 137, 137, 154, 154, 185, 185, 214, 214, 340, 340, 343, 343, 381, 381, 424, 424, 431, 431, 447, 447, 483, 483, 490, 490, 493, 493, 496, 496, 530, 530, 545, 545, 557, 557, 583, 583, 610, 610]}, "(0, 0, ζ)": {"ζ = 0": [0, 0, 0, 96, 96, 98, 98, 110, 118, 122, 152, 156, 156, 194, 206, 225, 225, 231, 277, 341, 341, 380, 393, 396, 396, 424, 424, 452, 455, 469, 469, 478, 494, 494, 508, 510, 518, 518, 523, 531, 550, 554, 554, 558, 558, 568, 585, 586], "ζ = 1/4*": [44, 44, 59, 86, 86, 104, 104, 104, 117, 124, 152, 152, 154, 174, 205, 226, 226, 237, 317, 330, 330, 352, 393, 394, 394, 423, 423, 453, 461, 468, 468, 480, 495, 495, 509, 515, 520, 520, 526, 527, 555, 555, 555, 558, 558, 564, 572, 580], "ζ = 1/2": [51, 51, 67, 90, 90, 99, 102, 102, 126, 135, 148, 148, 151, 160, 204, 227, 227, 244, 322, 322, 328, 365, 389, 389, 393, 419, 419, 428, 451, 466, 466, 499, 499, 505, 511, 513, 518, 518, 533, 540, 542, 557, 557, 557, 557, 558, 563, 572]}}, "density_of_states": {"bin_width_cm-1": 40, "percent_of_modes": [1, 6, 11, 11, 3, 6, 0, 1, 6, 6, 7, 9, 13, 13, 8, 0]}, "mean_frequency_cm-1": 347, "mean_frequency_by_element_cm-1": {"Li": 437, "Bi": 109, "Pd": 196, "O": 459}, "debye_temperature_of_the_mean_frequency_K": 665, "widest_gap_cm-1": 33, "branch_groups": [{"branches": 18, "range_cm-1": [0, 244], "kinetic_energy_percent": {"Pd": 57, "Bi": 32}}, {"branches": 30, "range_cm-1": [277, 610], "kinetic_energy_percent": {"O": 74, "Li": 19}}], "zero_point_energy_meV_per_atom": 64.5, "vibrational_free_energy_meV_per_atom": {"50 K": 64, "100 K": 62, "200 K": 52, "298 K": 34, "600 K": -56, "1000 K": -231}, "vibrational_entropy_J_per_K_mol_atoms": {"50 K": 2.0, "100 K": 5.9, "200 K": 13.8, "298 K": 20.6, "600 K": 35.7, "1000 K": 47.9}, "isochoric_heat_capacity_J_per_K_mol_atoms": {"50 K": 3.7, "100 K": 7.9, "200 K": 15.1, "298 K": 19.2, "600 K": 23.2, "1000 K": 24.3}, "isochoric_specific_heat_at_298_K_J_per_g_K": 0.312, "mean_on_site_force_constant_N_per_m": {"Li": 81, "Bi": 205, "Pd": 346, "O": 212}, "rms_displacement_along_one_axis_at_298_K_Å": {"Li": 0.105, "Bi": 0.081, "Pd": 0.075, "O": 0.086}, "rms_displacement_along_one_axis_at_0_K_Å": {"Li": 0.078, "Bi": 0.031, "Pd": 0.034, "O": 0.053}, "rms_displacement_by_axis_at_298_K_Å": {"Li": {"c": 0.111, "perpendicular to c": 0.101}, "Bi": {"c": 0.078, "perpendicular to c": 0.083}, "Pd": {"c": 0.082, "perpendicular to c": 0.072}, "O": {"c": 0.093, "perpendicular to c": 0.082}}}, "ground_state": {"method": "r²SCAN", "program": "dft", "energy_above_hull_meV_per_atom": 0, "magnetic_order": "none"}, "notes_on_the_results": {"notes": ["The zone's boundary is listed only where a wave doubles the cell. The softest mode there has 71% of its kinetic energy on Bi and 19% on Pd, and moves the atoms mostly perpendicular to c. Bi moves furthest.", "The remaining notes are on the crystal's structure and ground state.", "In our tests on compounds of Rh, Ir, Pd, Pt or Au with oxygen or a halogen, so narrow a gap in r²SCAN was typically 45 to 65% narrower than HSE06's, which may itself be too wide."]}, "run_times": {"this_property": ["r²SCAN single point (16 atoms, 360 k-points): 27 s on 4 vCPUs (AMD EPYC).", "r²SCAN single point, 39 runs: from 21 s (16 atoms, 360 k-points) to 72 s (32 atoms, 180 k-points) on 16 vCPUs (AMD EPYC), summing to 31 min.", "r²SCAN DFPT permittivity and Born charges with their ground state (16 atoms, 175 k-points, further k-points of its own for the field's response): 34 s on 16 vCPUs (AMD EPYC).", "phonopy, phonon spectrum and thermal properties from given force constants (16 atoms): 3 s on 4 vCPUs (AMD EPYC).", "phonopy, phonon density of states from given force constants (16 atoms): 2 s on 4 vCPUs (AMD EPYC).", "phonopy, phonon dispersion from given force constants (16 atoms): 2 s on 4 vCPUs (AMD EPYC).", "Together these used 8.5 vCPU-hours."]}}